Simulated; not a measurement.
{"formula": "Cr2(CN2)3", "space_group": "R-3c", "property": "effective masses", "method": {"name": "r²SCAN without spin–orbit coupling or phonons, as the bare bands' conductivity masses, averaged over each edge's carriers at 300 K", "program": "The DFT code and BoltzTraP2 26.3.1", "known_error": "We have no test on magnets, whose masses depend strongly on the functional."}, "notes": ["A carrier's mass is the harmonic mean over directions.", "The distance to the next band is the least at one k-point, among the states within 0.1 eV of the edge.", "A density-of-states mass is that of one band with both spins which would hold as many carriers.", "The moments are held in their order, which a real crystal may have lost at 300 K. Another order, even of nearly the same energy, can halve or double a heavy mass.", "Coordinates of k are in the reciprocal axes of the conventional cell.", "The remaining notes are on the crystal's structure and ground state.", "r²SCAN can choose the wrong magnetic order, or give one to a crystal that really has none."], "caution": "Some of these results are doubtful; see the notes after them.", "values": {"electron_mass_mₑ": 2.5, "electron_masses_by_direction_mₑ": {"in the ab plane": 8.1, "along c": 1.1}, "electron_density_of_states_mass_mₑ": 4.4, "effective_density_of_conduction_states_at_300_K_per_cm3": 2.3e+20, "conduction_bottom_at": "Γ", "distance_to_the_next_conduction_band_of_its_spin_eV": 0.0, "distance_to_the_conduction_bottom_of_the_other_spin_eV": 0.23, "hole_mass_mₑ": 1.1, "hole_masses_by_direction_mₑ": {"in the ab plane": 3.6, "along c": 0.47}, "hole_density_of_states_mass_mₑ": 3.5, "effective_density_of_valence_states_at_300_K_per_cm3": 1.6e+20, "valence_top_at": "near k = (0.42, 0, 0.3)", "distance_to_the_next_valence_band_of_its_spin_eV": 0.0, "distance_to_the_valence_top_of_the_other_spin_eV": 0.94}, "structure": {"cell": {"a": 5.497, "c": 27.956}, "sites": [["Cr", "12c", 0, 0, 0.1653], ["C", "18e", 0.3166, 0, 0.25], ["N", "36f", 0.0018, 0.381, 0.5405]], "relaxed_in": "r²SCAN", "starting_structure": "a calculated one from the Materials Project"}, "ground_state": {"method": "r²SCAN", "program": "dft", "energy_above_hull_meV_per_atom": 51, "magnetic_order": "ferromagnetic"}, "notes_on_the_results": {"notes": ["Two bands of one spin meet at the conduction bottom.", "HSE06 puts the conduction bottom near k = (0, 0.25, 0.5), so the electrons' masses may differ from these.", "HSE06 puts the valence top near k = (0.25, 0.04, 0.08), so the holes' masses may differ from these.", "The remaining notes are on the crystal's structure and ground state.", "Without a U, the gap in r²SCAN of a compound with moments on an open d shell can be several times too narrow."]}, "run_times": {"this_property": ["r²SCAN single point with band energies, 7 runs (22 atoms, 200 k-points, spin-polarised): from 9 s (bands at 2 k-points) to 62 s (bands at 320 k-points) on 16 vCPUs, summing to 3.6 min.", "BoltzTraP2, band interpolation and Boltzmann transport (22 atoms, 10 bands, 740 irreducible k-points): 19 s on 4 vCPUs (AMD EPYC).", "Together these used 59 vCPU-minutes."]}}